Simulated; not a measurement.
{"formula": "Cs4Pa3NpS12", "space_group": "Im-3m", "property": "band gap", "method": {"name": "HSE06, without phonons or spin–orbit coupling", "program": "dft", "known_error": "We have no test on such magnets, and in our tests on four magnetic dioxides of actinides HSE06 missed the measured gap by 0.3 eV on average."}, "notes": ["HSE06 with spin–orbit coupling isn't set up here for magnets.", "Spin–orbit coupling, which is left out, splits a partly filled f shell, and may change this gap markedly.", "The remaining notes are on the crystal's structure and ground state.", "Few compounds of Pa have been made, so a missing competing phase is likelier than usual.", "A partly filled 5f shell has several states in r²SCAN, and a calculation can end in one that is up to 0.1 eV per atom above the lowest, with another gap and another ranking of the magnetic orders.", "The ground state's moments on neptunium are the spins alone, without the orbital moments that spin–orbit coupling brings. The real moments on neptunium, and their order, may be quite different, or they may vanish.", "r²SCAN puts the filled 5f levels of neptunium too high and the empty ones too low, so the real gap may be much wider than r²SCAN's.", "r²SCAN+rVV10 can choose the wrong magnetic order, or give one to a crystal that really has none."], "caution": "The crystal's structure or ground state is in some doubt; see the notes after the results.", "structure": {"cell": {"a": 10.504}, "sites": [["Cs", "8c", 0.25, 0.25, 0.25], ["Pa", "6b", 0, 0.5, 0.5], ["Np", "2a", 0, 0, 0], ["S", "12d", 0.25, 0, 0.5], ["S", "12e", 0.249, 0, 0]], "relaxed_in": "r²SCAN+rVV10", "starting_structure": "a calculated one from the Alexandria database"}, "values": {"band_gap_eV": 0.84, "gap_type": null, "least_direct_gap_eV": null, "band_gap_with_spin_orbit_eV": null}, "ground_state": {"method": "r²SCAN+rVV10", "program": "dft", "energy_above_hull_meV_per_atom": 22, "band_gap_eV": 0.37, "magnetic_order": "antiferromagnetic", "kind_of_order_is_decided_in_this_method": false}, "notes_on_the_results": {"notes": ["Whether the gap is direct is left open, since the calculated cell, of 80 atoms, is nearly 16 copies of a smaller one, whose bands it folds together.", "The remaining notes are on the crystal's structure and ground state.", "The magnetic order is undecided, since the states that were compared may fill their orbitals differently.", "In its magnetic order, a distortion shifts atoms by up to 0.03 Å, which is averaged out in the structure that is given."]}, "run_times": {"this_property": ["HSE06 single point with band energies, 2 runs (80 atoms, 4 k-points, bands at 3 k-points, spin-polarised): 5.3 to 6.0 h each on 32 vCPUs (Intel Xeon).", "PBEsol+U single point, 3 runs (80 atoms, 3 k-points, spin-polarised): 3.3 to 35 min each on 16 vCPUs (Intel Xeon), summing to 48 min.", "PBEsol+U search for the lowest filling of the orbitals (80 atoms, 3 k-points, spin-polarised, light settings): 21 min on 16 vCPUs (AMD EPYC).", "Together these used 381 vCPU-hours."]}}